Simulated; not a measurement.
{"formula": "LaTl", "space_group": "Pm-3m", "property": "orbital make-up of the electronic states", "method": {"name": "r²SCAN, with Löwdin's projections of the states", "program": "our DFT code", "known_error": "In our tests on 61 crystals, our DFT code and VASP agreed within 0.05 eV on a centre and 1 point on a share nine times in ten, but another choice of orbitals often changes a share by 10 to 60% of itself, and typically moves a centre by 0.1 eV, or by 0.3 for an early metal's d and 0.7 for a metal's p."}, "notes": ["Our DFT code projects the states on free atoms' orbitals, made orthogonal by Löwdin's method, and our own script averages over energy, so counts and shares are approximate.", "A shell's centre is the mean energy of the middle 80% of its filled states, over all its element's atoms, and its marks are the means around their 10% and 90% points. Its count includes its share of the bonds, so a formally empty shell has one too.", "Energies are from the Fermi level, and states are counted down to −12 eV, or −17 for La 5d, Tl 6s and Tl 6p. A shell may have gaps between its marks, so its centre is a mean and needn't be a level. Weight in a distant band can pull a mark far out, and the centre too.", "Densities of states are of both spins, and are converged to about 5%, except beside narrow peaks and in dips. Those at the Fermi level are averaged over about 0.1 eV, so beside a steep edge they take in its tail.", "The rest of the states lies in shells that aren't named, such as most elements' outer s, or in no orbital, as between the atoms. Most metals' empty p shells aren't projected on, so their neighbours' counts and shares take in part of that weight.", "The d shell of La is wide enough to take in part of the neighbours' states, so its weight in the filled states and at the Fermi level can be too high.", "The f shell of La is empty in the free atom, so its count is mixed in from other states, and its weight in the filled states and at the Fermi level depends much on the projection.", "These states are calculated without spin–orbit coupling, which would split Tl 6p."], "structure": {"cell": {"a": 3.977}, "sites": [["La", "1a", 0, 0, 0], ["Tl", "1b", 0.5, 0.5, 0.5]], "relaxed_in": "r²SCAN", "starting_structure": "a measured one from the Crystallography Open Database"}, "values": {"filled_shells": {"La 5d": {"electrons_per_atom": 2.1, "centre_eV": -1.71, "lower_mark_eV": -6.6, "upper_mark_eV": -0.2}, "La 4f": {"electrons_per_atom": 0.1, "centre_eV": -1.07, "lower_mark_eV": -5.0, "upper_mark_eV": -0.2}, "Tl 6s": {"electrons_per_atom": 1.4, "centre_eV": -6.59, "lower_mark_eV": -7.3, "upper_mark_eV": -5.1}, "Tl 6p": {"electrons_per_atom": 1.9, "centre_eV": -1.39, "lower_mark_eV": -3.5, "upper_mark_eV": -0.3}}, "states_at_the_fermi_level_per_eV_per_atom": 0.72, "mean_states_per_eV_per_atom_in_ranges_from_the_fermi_level": {"−1.5 to 0 eV": 0.8, "−0.3 to 0 eV": 1.1, "0 to 0.3 eV": 0.42, "0 to 1.5 eV": 1.32}, "shares_at_the_fermi_level_percent": {"La 5d": 72, "Tl 6p": 20, "La 4f": 4, "Tl 6s": 2, "the rest": 2}, "states_at_the_fermi_level_per_eV_per_atom_of_its_element": {"La 5d": 1.03, "La 4f": 0.063, "Tl 6s": 0.03, "Tl 6p": 0.28}}, "ground_state": {"method": "r²SCAN", "program": "our DFT code", "energy_above_hull_meV_per_atom": 0, "magnetic_order": "none"}, "notes_on_the_results": {"notes": ["Within 1.5 eV of the Fermi level the density of states, per eV and atom and averaged over about 0.1 eV, is highest (2.29) at +0.80 eV. Within 1.5 eV of the Fermi level it is lowest (0.30) at +0.25 eV."]}, "run_times": {"this_property": ["Our DFT code, r²SCAN single point with density of states (2 atoms, 9×9×9 k-mesh, 17×17×17 k-mesh for the density of states): 6 s on 4 vCPUs (AMD EPYC)."]}}